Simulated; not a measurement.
{"film": "amorphous In–Ga–Zn oxide (In:Ga:Zn = 2:1:1)", "defect": "one added O", "series": "Added O atoms in amorphous In–Ga–Zn oxide (In:Ga:Zn = 2:1:1), from site to site", "method": "Plane-wave PAW DFT in our DFT code, at the one k-point (¼, ¼, ¼) and at the film's own fixed lattice. r²SCAN found the structures, with the middle of a smooth cutoff at 330 eV in the searches and then at 540 eV. HSE06, DD-PBE0 and HISS are single points at those structures, at 510 eV. DD-PBE0 has 1/ε∞ = 0.267 of exact exchange, by the film's calculated ε∞, and HISS is a double range-separated hybrid. An even number of electrons was relaxed without spin, and then tested for a lower magnetic state in r²SCAN, but in the hybrids only at a peroxide's saddles with a narrow gap. \"HSE06, relaxed\" is no single point, but has each structure converged again in HSE06. At each charge DFT relaxed starting structures about the site. Where a first round of those gave a form of the wanted sort, with an even number of electrons, a learned potential proposed more. The lowest form of that sort was taken, which needn't be the lowest in the cell. Where hops were searched, it then settled, step by step, into any lower minimum that it reaches with its charge kept, either over less than 0.2 eV or, if that minimum is no hop away, by a way no higher than its lowest hop. The film wasn't annealed about it. At −2 the added O is an oxide ion like the rest, and is taken to be the one that is left over when all O are matched to the perfect film's sites by the least movement. At 0 two O are bonded, as a peroxide. The first starts lay within about 3.5 Å of the chosen O, and were followed wherever they relaxed to. The charge −1, which has one hole within 4.2 Å of the added O, was searched from their forms. A single hole counts as trapped if two atoms have at least 0.45 of its spin in r²SCAN, by Hirshfeld's moments. r²SCAN tends to spread a hole, and to distort the film too little about it. It may find none where a hybrid would, and the hybrids' single points may bind one too weakly. That, or a missed form, would make the correlation energy U too low. So a hole was also relaxed in HSE06 directly, with the metals pushed back from one O near the defect, and the spin set there. It began from r²SCAN's lowest minimum, or from the form with no hole, and r²SCAN's starts may include its result. In \"HSE06, relaxed\", levels and comparisons between sites take the lower of the two forms, unless that hole went over 4.2 Å away. Where it's over 0.1 eV the lower, those comparisons leave out the other methods' values that involve this charge, as a film's means always do. They leave out those values in every method where HSE06's hole didn't stay at the defect, and r²SCAN's lies over 0.2 eV above one that spread or went elsewhere. A formation energy has the Fermi level at the same method's conduction edge, counts O from ½O₂ at rest, and has Kumagai and Oba's correction for a charge's images. A level (q/q′) is the Fermi level at which those charges' lowest forms tie. Unless they say otherwise, levels are counted from the same method's conduction edge in the perfect cell, with its atoms at rest, so a positive one is in the band. The valence edge is that cell's highest filled level, and a level under it means that the holes would rather be in the band. Two charges' forms may lie at different places, and what is calculated from both then includes the energy of that move. The edges are from a 2×2×2 mesh through Γ. Electrons that spread over more than a quarter of the atoms are the band's, and give no value. Atoms' charges and spins, lengths and harmonic wavenumbers are r²SCAN's, the last with all but the defect's own atoms held. A free energy adds the ideal gases, those atoms' modes and an O₂'s spin states, less the chosen O's three modes for each O of the film that those atoms include or replace, and no other change in the film's vibrations or edges. To see whether the glass itself had relaxed, each of r²SCAN's forms was undone and relaxed, which can miss a gain. A form one hop away wasn't, and may include one. It's the end of a hop that was recorded, and others may end lower. In, Ga and Zn count as bonded to O, F or N within 2.65, 2.35 and 2.5 Å, and to Cl within 0.35 more. Two anions are bonded within 2.1 Å, or 2.3 with Cl. A metal's count of O leaves out an added O₂. Its bond to O is broken or made if it passes that length by 0.15 Å on both sides. Coordinates are in Å from the middle of the defect's anions, or from the O that has most of a lone hole, as are a form's distances to the chosen site and to other forms. The film's change leaves out any atom that is added or taken out, with its bonds.", "film's_making": "The film is modelled by 8 cubic, periodic and stoichiometric cells of 171 atoms, with no surface and no hydrogen of their own. A learned potential cooled each from a melt, at 10 K/ps from 1,900 to 700 K, at no pressure. r²SCAN relaxed the cells to zero pressure, though a cube keeps a shear stress of about 1 GPa, and aged them: it put a vacancy (neutral, and +2) or a proton at each O, or a hydride beside each metal atom, relaxed, undid that and relaxed again, and kept any form that was over 0.04 eV lower with no O–O or metal–metal bond. A wider search can still find lower ones. A sputtered or ALD film isn't made so, and its structure may differ.", "known_errors": "At 30 sites of ten such defects in three compositions, r²SCAN's search was repeated with up to twice the starts and other random shakes. Of their 55 forms, 51 kept their energy within 0.05 eV. The other four differed by 0.3 to 0.5 eV (20 to 35% of r²SCAN's mean gap), two each way, so a search can miss a lower form. In cells four times as large, relaxed again in r²SCAN at the lower cutoff and with no new search, 55 formation energies moved by 0.13 eV, and 39 levels by 0.12 (root mean squares; both about 9% of that gap). Those of charged added O, of two holes and of two trapped electrons moved by up to 0.5. At the same structures, 16 r²SCAN levels differed in VASP by 0.04 eV, and 47 formation energies by 0.08 (root mean squares; 3 and 6% of that gap). From each method's conduction edge, 27 two-electron levels of added O, and of N, F or Cl in an O's place, lay on average 0.60 eV higher in r²SCAN than in the RPA with G₀W₀'s edge, and 0.42 higher in HSE06 (20 and 14% of G₀W₀'s gap). DD-PBE0's and HISS's differed from the RPA's by 2 and 4% of it (root mean squares).", "lab_check": "No energy or level of this defect in an amorphous film was compared with a measurement, so those and their trends with composition are unchecked. We found no sound measured energy of a peroxide of In, Ga or Zn. In crystals, the enthalpies of making Li₂O₂, SrO₂ and BaO₂ from their metals' oxides and O₂ were compared with measured ones, at 298 K and with r²SCAN's harmonic modes. HSE06's were too high by 0.29 eV for each added O (a root mean square; 49% of their size), which misses our bar of 0.2 eV, DD-PBE0's by 49%, HISS's by 41% and r²SCAN's by 27%. HSE06's changes between metals were off by 17% of the measured changes, within our bar of 50%. HSE06's gap of amorphous InGaZnO₄ is 21% under measured ones, and DD-PBE0's and HISS's are 8 to 9% over.", "cell": {"atoms": "In36 Ga18 Zn18 O99", "side_Å": 13.0, "film's_density_g/cm³": 6.1}, "site": "cell 6, site 99, an O that was chosen at random, apart from its cell's others", "cell's_gap_eV": {"r²SCAN": 1.04, "HSE06": 2.12, "DD-PBE0": 2.97, "HISS": 3.05, "HSE06, relaxed": 2.19}, "calculated_static_permittivity_in_the_correction": 13.8, "charges": [{"charge": "0", "starting_structures": "39", "it_is": "a peroxide ion", "bonds": ["O–O at 1.473 Å"], "its_anions": [{"atom": "O", "its_metals_(and_how_many_O_each_has)": "Zn at 2.06 Å (6 O), In at 2.18 Å (6 O), In at 2.40 Å (6 O)", "Bader_charge_e": -0.69}, {"atom": "O", "its_metals_(and_how_many_O_each_has)": "In at 2.16 Å (6 O), In at 2.19 Å (5 O), Zn at 2.28 Å (6 O)", "Bader_charge_e": -0.72}], "from_the_chosen_site_Å": 3.5, "film's_change": {"furthest_move": "O by 0.67 Å", "move_over_0.5_Å": "1 O", "bonds_broken": "1 In–O"}, "atoms_within_3.5_Å_xyz": "O -0.03 0.49 -0.55; O 0.03 -0.49 0.55; Zn -1.56 1.13 0.68; In 1.84 -0.21 1.71; In 0.49 -0.18 -2.55; In -0.01 -2.65 0.22; In 1.18 2.49 -0.05; O 2.69 0.86 -0.04; O -2.85 0.00 -0.40; O 0.64 -2.28 -1.82; O -0.81 3.05 0.00; O -1.51 0.96 2.61; O 1.27 2.05 2.09; O 1.60 -2.38 1.55; O 1.38 2.09 -2.13", "its_own_atoms'_wavenumbers_cm⁻¹": [915, 468, 412, 321, 290, 243], "formation_energy_eV": {"r²SCAN": 0.85, "HSE06": 1.0, "DD-PBE0": 0.98, "HISS": 0.89, "HSE06, relaxed": 0.99}, "to_add_for_a_free_energy_eV": {"against": "0.2 bar of O₂"}}, {"charge": "−1", "starting_structures": "16, of which 10 trapped their charge on other atoms and 1 shared their charge with a band, or had no bond to hold it", "its_anions": [{"atom": "O", "its_metals_(and_how_many_O_each_has)": "Zn at 1.90 Å (4 O), Zn at 1.94 Å (5 O), Zn at 1.98 Å (4 O)", "Bader_charge_e": -1.07, "spin": 0.41}], "atoms_with_at_least_0.1_of_the_hole's_spin": [{"atom": "O", "its_metals_(and_how_many_O_each_has)": "Zn at 1.99 Å (4 O), In at 2.12 Å (6 O), In at 2.33 Å (6 O)", "Bader_charge_e": -1.01, "spin": 0.5, "is_the_defect's_own_atom": false}, {"atom": "O", "its_metals_(and_how_many_O_each_has)": "Zn at 1.90 Å (4 O), Zn at 1.94 Å (5 O), Zn at 1.98 Å (4 O)", "Bader_charge_e": -1.07, "spin": 0.41, "from_the_first_Å": 2.42, "is_the_defect's_own_atom": true}], "from_the_chosen_site_Å": 5.07, "film's_change": {"furthest_move": "O by 1.21 Å", "move_over_0.5_Å": "3 O", "bonds_broken": "3 Zn–O", "bonds_made": "1 In–O and 2 Ga–O"}, "atoms_within_3.5_Å_xyz": "O 0.00 0.00 0.00; Zn -0.12 1.49 1.18; Zn 1.18 -1.54 -0.04; Zn 0.15 0.19 -1.96; O 1.84 1.14 1.08; O -0.54 -2.70 0.45; O 0.30 -1.73 -2.21; O -0.30 0.27 2.80; In -0.88 -1.64 2.23; O -0.97 1.67 -2.20; O 1.67 -1.72 1.98; O 1.93 0.98 -2.27", "formation_energy_eV": {"r²SCAN": 0.24, "HSE06": 0.5, "DD-PBE0": 0.13, "HISS": 0.03, "HSE06, relaxed": 0.46}, "of_which_the_images'_correction_in_r²SCAN_eV": 0.07, "the_hole_as_it_relaxed_in_HSE06_directly,_with_that_method's_lengths_and_spins": {"its_anions": [{"atom": "O", "its_metals_(and_how_many_O_each_has)": "Zn at 1.90 Å (4 O), Zn at 1.92 Å (5 O), Zn at 1.96 Å (4 O)", "spin": 0.39}], "atoms_with_at_least_0.1_of_the_hole's_spin": [{"atom": "O", "its_metals_(and_how_many_O_each_has)": "Zn at 2.03 Å (4 O), In at 2.13 Å (6 O), In at 2.37 Å (6 O)", "spin": 0.57, "is_the_defect's_own_atom": false}, {"atom": "O", "its_metals_(and_how_many_O_each_has)": "Zn at 1.90 Å (4 O), Zn at 1.92 Å (5 O), Zn at 1.96 Å (4 O)", "spin": 0.39, "from_the_first_Å": 2.34, "is_the_defect's_own_atom": true}], "from_the_chosen_site_Å": 4.98, "from_the_other_charges'_forms_Å": {"0": 8.4, "−2": 0.8}, "film's_change": {"furthest_move": "O by 1.20 Å", "move_over_0.5_Å": "3 O", "bonds_broken": "3 Zn–O", "bonds_made": "1 In–O and 2 Ga–O"}, "formation_energy_eV": {"HSE06, relaxed": 0.46}}}, {"charge": "−2", "starting_structures": "39", "it_is": "an oxide ion", "its_anions": [{"atom": "O", "its_metals_(and_how_many_O_each_has)": "Zn at 1.98 Å (4 O), Zn at 2.05 Å (4 O), Zn at 2.09 Å (4 O), In at 2.23 Å (6 O)", "Bader_charge_e": -1.28}], "from_the_chosen_site_Å": 5.75, "film's_change": {"furthest_move": "O by 1.11 Å", "move_over_0.5_Å": "5 O and 1 In", "bonds_broken": "2 In–O and 3 Zn–O", "bonds_made": "3 In–O and 2 Ga–O"}, "atoms_within_3.5_Å_xyz": "O 0.00 0.00 0.00; Zn 1.93 -0.40 0.05; Zn 0.15 1.86 0.85; Zn 0.57 0.60 -1.92; In -0.48 -1.06 1.90; O 2.19 1.49 0.72; O 0.13 0.82 2.62; O 0.73 -1.23 -2.39; O -0.70 -2.70 0.50; O -0.44 2.17 -1.87; In -0.96 -2.26 -1.59; O 2.14 -1.23 1.85; O -2.45 -0.72 -1.77; O -2.58 -0.76 2.04; In -2.35 1.43 -2.06; O -3.11 1.53 -0.11", "its_own_atoms'_wavenumbers_cm⁻¹": [437, 420, 377], "formation_energy_eV": {"r²SCAN": -0.73, "HSE06": -0.78, "DD-PBE0": -1.53, "HISS": -1.67, "HSE06, relaxed": -0.86}, "of_which_the_images'_correction_in_r²SCAN_eV": 0.27, "to_add_for_a_free_energy_eV": {"against": "0.2 bar of O₂"}}], "between_the_charges'_forms_in_r²SCAN_Å": {"0 and −1": 8.5, "0 and −2": 8.8, "−1 and −2": 0.7}, "levels_from_the_conduction_edge_eV": {"(0/−2)": {"r²SCAN": -0.79, "HSE06": -0.89, "DD-PBE0": -1.25, "HISS": -1.28, "HSE06, relaxed": -0.92}, "(0/−1)": {"r²SCAN": -0.61, "HSE06": -0.49, "DD-PBE0": -0.85, "HISS": -0.86, "HSE06, relaxed": -0.53}, "(−1/−2)": {"r²SCAN": -0.98, "HSE06": -1.28, "DD-PBE0": -1.65, "HISS": -1.7, "HSE06, relaxed": -1.32}}, "those_levels_over_the_valence_edge_eV": {"(0/−2)": {"r²SCAN": 0.25, "HSE06": 1.23, "DD-PBE0": 1.72, "HISS": 1.77, "HSE06, relaxed": 1.27}, "(0/−1)": {"r²SCAN": 0.43, "HSE06": 1.63, "DD-PBE0": 2.12, "HISS": 2.19, "HSE06, relaxed": 1.66}, "(−1/−2)": {"r²SCAN": 0.06, "HSE06": 0.83, "DD-PBE0": 1.32, "HISS": 1.34, "HSE06, relaxed": 0.87}}, "correlation_energy_U,_the_second_electron's_level_less_the_first's_eV": {"r²SCAN": -0.37, "HSE06": -0.79, "DD-PBE0": -0.8, "HISS": -0.85, "HSE06, relaxed": -0.79}, "stablest_of_these_charges_at_the_conduction_edge,_before_any_hop": {"r²SCAN": "−2", "HSE06": "−2", "DD-PBE0": "−2", "HISS": "−2", "HSE06, relaxed": "−2"}, "those_methods_agree_on_it": true, "notes": ["At charge −2, this is the form into which it settled while its hops were searched, 0.13 eV under the first search's lowest in r²SCAN.", "At charge −2, the film doesn't go back once the defect is undone, but in r²SCAN stays 0.06 eV over where it began."], "note_on_the_runs": "A run of rough relaxations has up to four, with the time of all and the steps of the longest.", "run_times": ["rough r²SCAN relaxations of a search, in our DFT code, 48 runs (171 to 172 atoms): 138 to 2,884 s each on 4 vCPUs (AMD EPYC, AMD EPYC 9755, Intel Xeon).", "relaxations with a learned potential, and not DFT, 2 runs (172 atoms): 5 to 8 s each on one shared H100.", "r²SCAN relaxation and single point, in our DFT code, 9 runs (171 to 172 atoms): 297 to 945 s each on 8 vCPUs (AMD EPYC, AMD EPYC 9755, Intel Xeon).", "single points in HSE06, DD-PBE0, HISS, with the search for lower states, in our DFT code, 6 runs (172 atoms): 42 to 142 s each on one H100.", "HSE06 relaxation and single point, in our DFT code, 8 runs (172 atoms): 23 to 79 s each on one H100.", "r²SCAN force constants by finite differences, in our DFT code, 4 runs (171 to 172 atoms): 330 to 394 s each on 8 vCPUs (AMD EPYC, AMD EPYC 9755, Intel Xeon).", "the molecule O₂ in each method, in our DFT code (2 atoms): 291 s on 8 vCPUs (AMD EPYC).", "rough r²SCAN relaxations of a search, in our DFT code (171 atoms): 40 s on 8 vCPUs (AMD EPYC).", "single points in HSE06, DD-PBE0, HISS, with the search for lower states, in our DFT code (171 atoms): 41 s on one H200.", "HSE06 relaxation and single point, in our DFT code (171 atoms): 22 s on one H200.", "single points in r²SCAN, HSE06, DD-PBE0, HISS, with the search for lower states, in our DFT code (171 atoms): 135 s on one H200.", "single points in HSE06, with the search for lower states, in our DFT code (171 atoms): 36 s on one H200."]}